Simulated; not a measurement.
{"material": "amorphous Hf₀.₈La₀.₂O₁.₉ on Si", "family": "amorphous insulators on silicon, germanium and other cubic channels", "design": {"channel": "Si", "host": "Hf", "guest": "La", "share": 0.2, "nitrogen": 0}, "what": "one periodic stack of amorphous Hf₀.₈La₀.₂O₁.₉ and Si(001), with two interfaces", "formula": "Hf32La8O92Si88", "method": "A stack is periodic, with two abrupt interfaces on Si(001), and has no native oxide, interlayer, hydrogen or fixed charge. The insulator has just enough extra anions to take the electrons of the faces' cut bonds. The insulator was melted and quenched between the faces by the learned potential PET-MAD, with every mass set to 25 u, under restraints that keep the channel whole, its back bonds free of anions, the anions apart and the film unpolarised. Then r²SCAN relaxed it for up to about eight steps at one k-point, with the channel's inner planes held, and lined up the two sides by the potentials at their atoms. The insulator's edges are medians over 6 cells of the glass alone, which PET-MAD quenched and r²SCAN relaxed. They are from PBE0 with 1/ε∞ of exact exchange, in one snapshot of PET-MAD's zero-point and 300 K vibrations. The channel's edges are HSE06's at r²SCAN's lattice, with the valence edge raised as spin–orbit coupling raises r²SCAN's. The code is our DFT code, but for the channel's lattice and spin–orbit shift and the glass's ε∞, which are VASP's.", "check_against_measurements": {"summary": "This method failed its check, against internal photoemission from one group on 12 channels and photoemission from seven groups on silicon. Between channels, a change in the insulator's conduction edge over the channel's valence edge was 0.68 eV off (root mean square), where 0.5 was allowed and predicting no change gives 0.70. A change of insulator was 0.69 eV off for electrons, against 0.64, and 0.87 for holes, against 0.92. Without silica, both were about twice as far off as predicting no change. Against internal photoemission, the conduction edges of insulators other than silica lay 0.5 eV too low on silicon, on average, and 0.5 eV too high on germanium. Barriers for holes were 0.7 eV too high on average, and Al₂O₃'s and HfO₂'s on silicon 0.9 to 2.3 eV too high. Nine of the alloy channels weren't compared, SiGe among them. The channel's gap, which the barrier for electrons subtracts, is unchecked, as are the density, the permittivity and the bonds.", "properties": {}}, "caveats": ["The potential feels no long-range field, and it sets where the ions near the interface end up, and so the interface's dipole. Melting eight pairs again in r²SCAN moved their mean barriers by up to 0.7 eV, and the standard errors leave that out.", "A stack has a gap if r²SCAN gives it over 0.3 eV at its one k-point. The others are averaged in, and the mean is unsound if they are the majority.", "By our own rule, a cell is partly crystallised if its cations' strongest Bragg peak is over half a perfect crystal's. Glassy ones have 0.15 to 0.4 of it, and some lie between.", "The hybrid's gaps of these glasses can miss those of real films by about 2 eV either way. Silica's is 9.9 eV against a measured 8.9 (Afanas'ev and Stesmans, 2000)."], "against_photoemission": "This very pair wasn't compared. In the check's HfO₂ on Si, the insulator's conduction edge over the channel's valence edge is 0.65 eV below the median of 3 series of measurements (whose values span 0.1 eV), and the barrier for holes is 1.12 eV above the median of 6 series of measurements (whose values span 0.6 eV). In the check's Hf₀.₉Si₀.₁O₂ on Si, the insulator's conduction edge over the channel's valence edge is 0.25 eV below one group's measured value, and the barrier for holes is 0.63 eV above one group's measured value. This design may miss by another amount.", "this_stack": {"electron_barrier_ev": 1.877, "hole_barrier_ev": 3.233, "r2scan_gap_at_one_k_point_ev": 1.203}, "mean_of_all_stacks": {"electron_barrier_ev": 1.648, "hole_barrier_ev": 3.462, "percent_with_a_gap": 100.0}, "partly_crystallised": false, "strongest_bragg_peak_of_the_cations": 0.226, "mean_atom_of_the_channel_faces": {"bonds_to_insulator_anions": 2.0, "bonds_to_insulator_cations": 0.0, "bonds_along_the_face": 0.0, "share_with_under_four_bonds": 0.0}, "largest_force_left_ev_angstrom": 0.078, "quench_ps": 13.8, "structure_from_learned_potential": {"lattice_angstrom": [[10.88, 0.0, 0.0], [0.0, 10.88, 0.0], [0.0, 0.0, 32.303]], "sites_fractional": [["Si", 0.984, 0.0017, 0.4195], ["Si", 0.2783, 0.2647, 0.4223], ["Si", 0.9848, 0.4712, 0.4225], ["Si", 0.2693, 0.7845, 0.4232], ["Si", 0.4904, 0.9773, 0.4238], ["Si", 0.7748, 0.2667, 0.4211], ["Si", 0.4784, 0.4785, 0.4214], ["Si", 0.7857, 0.7755, 0.4291], ["Si", 0.1301, 0.3703, 0.3801], ["Si", 0.3865, 0.1239, 0.3808], ["Si", 0.1301, 0.8879, 0.3798], ["Si", 0.3717, 0.6291, 0.3822], ["Si", 0.6267, 0.3757, 0.3808], ["Si", 0.8722, 0.129, 0.3761], ["Si", 0.6341, 0.8694, 0.3832], ["Si", 0.8799, 0.6255, 0.3838], ["Si", 0.0039, 0.2511, 0.3363], ["Si", 0.2552, 0.0067, 0.3371], ["Si", 0.0031, 0.7522, 0.3393], ["Si", 0.2502, 0.5023, 0.3381], ["Si", 0.5046, 0.2509, 0.3374], ["Si", 0.7468, 0.9976, 0.3372], ["Si", 0.5034, 0.7489, 0.3392], ["Si", 0.7518, 0.5049, 0.339], ["Si", 0.125, 0.125, 0.2947], ["Si", 0.375, 0.375, 0.2947], ["Si", 0.125, 0.625, 0.2947], ["Si", 0.375, 0.875, 0.2947], ["Si", 0.625, 0.125, 0.2947], ["Si", 0.875, 0.375, 0.2947], ["Si", 0.625, 0.625, 0.2947], ["Si", 0.875, 0.875, 0.2947], ["Si", 0.0, 0.0, 0.2526], ["Si", 0.25, 0.25, 0.2526], ["Si", 0.0, 0.5, 0.2526], ["Si", 0.25, 0.75, 0.2526], ["Si", 0.5, 0.0, 0.2526], ["Si", 0.75, 0.25, 0.2526], ["Si", 0.5, 0.5, 0.2526], ["Si", 0.75, 0.75, 0.2526], ["Si", 0.125, 0.375, 0.2105], ["Si", 0.375, 0.125, 0.2105], ["Si", 0.125, 0.875, 0.2105], ["Si", 0.375, 0.625, 0.2105], ["Si", 0.625, 0.375, 0.2105], ["Si", 0.875, 0.125, 0.2105], ["Si", 0.625, 0.875, 0.2105], ["Si", 0.875, 0.625, 0.2105], ["Si", 0.0, 0.25, 0.1684], ["Si", 0.25, 0.0, 0.1684], ["Si", 0.0, 0.75, 0.1684], ["Si", 0.25, 0.5, 0.1684], ["Si", 0.5, 0.25, 0.1684], ["Si", 0.75, 0.0, 0.1684], ["Si", 0.5, 0.75, 0.1684], ["Si", 0.75, 0.5, 0.1684], ["Si", 0.125, 0.125, 0.1263], ["Si", 0.375, 0.375, 0.1263], ["Si", 0.125, 0.625, 0.1263], ["Si", 0.375, 0.875, 0.1263], ["Si", 0.625, 0.125, 0.1263], ["Si", 0.875, 0.375, 0.1263], ["Si", 0.625, 0.625, 0.1263], ["Si", 0.875, 0.875, 0.1263], ["Si", 0.9896, 0.0088, 0.0853], ["Si", 0.2492, 0.2501, 0.0867], ["Si", 0.9986, 0.4991, 0.0832], ["Si", 0.2523, 0.7472, 0.0834], ["Si", 0.5048, 0.996, 0.0837], ["Si", 0.7499, 0.2502, 0.0799], ["Si", 0.5014, 0.5004, 0.0813], ["Si", 0.7508, 0.7471, 0.084], ["Si", 0.1238, 0.3676, 0.0436], ["Si", 0.3743, 0.1251, 0.0466], ["Si", 0.119, 0.8815, 0.049], ["Si", 0.3733, 0.6244, 0.0372], ["Si", 0.6275, 0.377, 0.0359], ["Si", 0.8729, 0.1225, 0.035], ["Si", 0.6277, 0.8689, 0.0401], ["Si", 0.871, 0.6201, 0.0404], ["Si", 0.0295, 0.2276, 0.9965], ["Si", 0.2293, 0.0164, 0.0082], ["Si", 0.9917, 0.7672, 0.0068], ["Si", 0.2647, 0.4674, 0.0006], ["Si", 0.4738, 0.2602, 0.0018], ["Si", 0.7708, 0.9646, 0.995], ["Si", 0.5195, 0.7327, 0.9954], ["Si", 0.7326, 0.5242, 0.9913], ["O", 0.2043, 0.7495, 0.4659], ["O", 0.3595, 0.7461, 0.8784], ["O", 0.2308, 0.2014, 0.4651], ["Hf", 0.4501, 0.5456, 0.6639], ["O", 0.792, 0.3063, 0.773], ["O", 0.6353, 0.2617, 0.6151], ["O", 0.8195, 0.5916, 0.6241], ["O", 0.6835, 0.8616, 0.8411], ["Hf", 0.63, 0.1295, 0.9183], ["O", 0.0976, 0.2029, 0.6768], ["O", 0.7721, 0.7556, 0.9149], ["O", 0.2692, 0.6028, 0.6803], ["Hf", 0.4597, 0.2155, 0.6337], ["O", 0.6036, 0.6155, 0.8836], ["La", 0.4148, 0.0421, 0.7429], ["O", 0.0429, 0.5079, 0.466], ["O", 0.3947, 0.927, 0.682], ["O", 0.1974, 0.4923, 0.9568], ["O", 0.3364, 0.4429, 0.5337], ["O", 0.7572, 0.239, 0.9367], ["O", 0.5305, 0.2139, 0.8724], ["O", 0.4996, 0.9679, 0.8934], ["O", 0.2001, 0.5709, 0.5815], ["O", 0.0968, 0.414, 0.6283], ["O", 0.7563, 0.0775, 0.7808], ["Hf", 0.1253, 0.6006, 0.7359], ["O", 0.7558, 0.9486, 0.6569], ["Hf", 0.3327, 0.894, 0.9183], ["O", 0.8567, 0.8594, 0.769], ["O", 0.2968, 0.1971, 0.6053], ["O", 0.7448, 0.5238, 0.7446], ["Hf", 0.333, 0.7701, 0.813], ["O", 0.7872, 0.5007, 0.9454], ["O", 0.1431, 0.423, 0.8606], ["O", 0.1669, 0.7288, 0.7871], ["O", 0.0439, 0.1705, 0.8846], ["O", 0.1225, 0.3026, 0.5468], ["O", 0.6223, 0.6264, 0.9862], ["Hf", 0.3999, 0.3615, 0.7456], ["Hf", 0.2807, 0.7884, 0.67], ["O", 0.6372, 0.4738, 0.6653], ["Hf", 0.9645, 0.3024, 0.6446], ["O", 0.0109, 0.726, 0.546], ["O", 0.9741, 0.0189, 0.722], ["Hf", 0.8295, 0.967, 0.8245], ["O", 0.1434, 0.8639, 0.902], ["O", 0.3631, 0.356, 0.9865], ["O", 0.3881, 0.3776, 0.8084], ["La", 0.1691, 0.5967, 0.5107], ["O", 0.7714, 0.1406, 0.8603], ["Hf", 0.239, 0.3888, 0.5878], ["O", 0.2475, 0.1936, 0.8408], ["O", 0.4874, 0.7892, 0.9491], ["Hf", 0.8001, 0.5917, 0.6864], ["O", 0.4408, 0.8365, 0.7715], ["Hf", 0.1183, 0.0174, 0.8637], ["O", 0.6158, 0.4956, 0.5603], ["O", 0.2747, 0.2231, 0.754], ["La", 0.6384, 0.7278, 0.7736], ["Hf", 0.9549, 0.8094, 0.9188], ["O", 0.5344, 0.5198, 0.4661], ["O", 0.3672, 0.457, 0.8925], ["Hf", 0.104, 0.1694, 0.5067], ["O", 0.4597, 0.63, 0.8123], ["Hf", 0.652, 0.2203, 0.813], ["O", 0.8971, 0.8833, 0.4336], ["Hf", 0.6411, 0.121, 0.5068], ["O", 0.5461, 0.0189, 0.4688], ["Hf", 0.7157, 0.4398, 0.6069], ["O", 0.5343, 0.2506, 0.5239], ["O", 0.7055, 0.9848, 0.95], ["Hf", 0.7057, 0.339, 0.7195], ["Hf", 0.7866, 0.0143, 0.7215], ["O", 0.8752, 0.4146, 0.8631], ["Hf", 0.1882, 0.3455, 0.8072], ["O", 0.1701, 0.8418, 0.6266], ["O", 0.0964, 0.0314, 0.5444], ["O", 0.8809, 0.3662, 0.4331], ["O", 0.2316, 0.4602, 0.7544], ["O", 0.7338, 0.05, 0.5558], ["Hf", 0.1066, 0.1574, 0.7358], ["O", 0.6812, 0.7299, 0.6959], ["O", 0.552, 0.0435, 0.6317], ["La", 0.2319, 0.2914, 0.9143], ["O", 0.2883, 0.9447, 0.835], ["O", 0.5662, 0.2772, 0.7569], ["Hf", 0.7947, 0.5769, 0.8869], ["O", 0.4047, 0.4091, 0.6237], ["O", 0.4367, 0.2465, 0.6916], ["O", 0.0262, 0.9839, 0.8103], ["O", 0.0455, 0.2623, 0.7811], ["O", 0.8617, 0.3461, 0.5947], ["O", 0.9805, 0.6195, 0.6941], ["La", 0.9208, 0.8707, 0.5132], ["Hf", 0.5792, 0.8757, 0.6677], ["La", 0.0397, 0.6445, 0.6157], ["O", 0.0579, 0.7224, 0.9644], ["O", 0.4734, 0.5127, 0.7225], ["O", 0.5103, 0.1837, 0.9605], ["O", 0.1404, 0.1234, 0.9858], ["Hf", 0.4011, 0.0938, 0.8516], ["O", 0.7409, 0.2046, 0.4659], ["Hf", 0.738, 0.0985, 0.6177], ["O", 0.7476, 0.1741, 0.6929], ["La", 0.1889, 0.6016, 0.8976], ["O", 0.3817, 0.8791, 0.4343], ["O", 0.6122, 0.9441, 0.7239], ["La", 0.1314, 0.0534, 0.6147], ["Hf", 0.4895, 0.4844, 0.849], ["O", 0.5154, 0.088, 0.8048], ["O", 0.0038, 0.2925, 0.9519], ["O", 0.1441, 0.7843, 0.7125], ["O", 0.0039, 0.53, 0.7759], ["Hf", 0.6045, 0.7955, 0.8948], ["O", 0.2954, 0.9217, 0.9769], ["O", 0.9314, 0.9476, 0.8794], ["Hf", 0.5063, 0.4292, 0.5186], ["O", 0.0013, 0.0637, 0.4659], ["O", 0.6466, 0.3978, 0.8324], ["O", 0.7667, 0.7579, 0.478], ["Hf", 0.8492, 0.4685, 0.7979], ["O", 0.2798, 0.069, 0.9052], ["O", 0.9248, 0.1244, 0.6223], ["Hf", 0.894, 0.2649, 0.8986], ["O", 0.4639, 0.7245, 0.6484], ["O", 0.1962, 0.9987, 0.748], ["O", 0.891, 0.8695, 0.9827], ["O", 0.3762, 0.3731, 0.4367], ["O", 0.7794, 0.6177, 0.8243], ["O", 0.9696, 0.654, 0.8878], ["Hf", 0.0548, 0.8826, 0.7579], ["O", 0.8567, 0.3952, 0.6833]]}, "structure_after_r2scan": {"lattice_angstrom": [[10.88, 0.0, 0.0], [0.0, 10.88, 0.0], [0.0, 0.0, 32.303]], "sites_fractional": [["Si", 0.9796, 0.0067, 0.4143], ["Si", 0.2781, 0.2614, 0.4208], ["Si", 0.9887, 0.4716, 0.4219], ["Si", 0.2535, 0.7904, 0.4234], ["Si", 0.4834, 0.9706, 0.4241], ["Si", 0.776, 0.2721, 0.4204], ["Si", 0.4734, 0.4806, 0.4212], ["Si", 0.7883, 0.773, 0.425], ["Si", 0.1286, 0.3666, 0.3797], ["Si", 0.3876, 0.1214, 0.3807], ["Si", 0.1271, 0.8921, 0.3768], ["Si", 0.3628, 0.6308, 0.3838], ["Si", 0.6247, 0.3797, 0.3813], ["Si", 0.8662, 0.1357, 0.3738], ["Si", 0.6284, 0.8659, 0.3833], ["Si", 0.8834, 0.6237, 0.3821], ["Si", 0.0034, 0.2516, 0.3351], ["Si", 0.2574, 0.0079, 0.3359], ["Si", 0.0032, 0.7518, 0.3378], ["Si", 0.2486, 0.5007, 0.3382], ["Si", 0.5054, 0.251, 0.3375], ["Si", 0.7432, 0.9958, 0.3371], ["Si", 0.4985, 0.7467, 0.3393], ["Si", 0.7525, 0.5041, 0.3384], ["Si", 0.125, 0.125, 0.2947], ["Si", 0.375, 0.375, 0.2947], ["Si", 0.125, 0.625, 0.2947], ["Si", 0.375, 0.875, 0.2947], ["Si", 0.625, 0.125, 0.2947], ["Si", 0.875, 0.375, 0.2947], ["Si", 0.625, 0.625, 0.2947], ["Si", 0.875, 0.875, 0.2947], ["Si", 0.0, 0.0, 0.2526], ["Si", 0.25, 0.25, 0.2526], ["Si", 0.0, 0.5, 0.2526], ["Si", 0.25, 0.75, 0.2526], ["Si", 0.5, 0.0, 0.2526], ["Si", 0.75, 0.25, 0.2526], ["Si", 0.5, 0.5, 0.2526], ["Si", 0.75, 0.75, 0.2526], ["Si", 0.125, 0.375, 0.2105], ["Si", 0.375, 0.125, 0.2105], ["Si", 0.125, 0.875, 0.2105], ["Si", 0.375, 0.625, 0.2105], ["Si", 0.625, 0.375, 0.2105], ["Si", 0.875, 0.125, 0.2105], ["Si", 0.625, 0.875, 0.2105], ["Si", 0.875, 0.625, 0.2105], ["Si", 0.0, 0.25, 0.1684], ["Si", 0.25, 0.0, 0.1684], ["Si", 0.0, 0.75, 0.1684], ["Si", 0.25, 0.5, 0.1684], ["Si", 0.5, 0.25, 0.1684], ["Si", 0.75, 0.0, 0.1684], ["Si", 0.5, 0.75, 0.1684], ["Si", 0.75, 0.5, 0.1684], ["Si", 0.125, 0.125, 0.1263], ["Si", 0.375, 0.375, 0.1263], ["Si", 0.125, 0.625, 0.1263], ["Si", 0.375, 0.875, 0.1263], ["Si", 0.625, 0.125, 0.1263], ["Si", 0.875, 0.375, 0.1263], ["Si", 0.625, 0.625, 0.1263], ["Si", 0.875, 0.875, 0.1263], ["Si", 0.9888, 0.0088, 0.0851], ["Si", 0.2491, 0.2501, 0.0868], ["Si", 0.9977, 0.5, 0.0833], ["Si", 0.2516, 0.7483, 0.0837], ["Si", 0.504, 0.9967, 0.0839], ["Si", 0.749, 0.251, 0.0801], ["Si", 0.5009, 0.5014, 0.0813], ["Si", 0.7505, 0.7472, 0.0837], ["Si", 0.1227, 0.3684, 0.0441], ["Si", 0.3742, 0.1254, 0.0463], ["Si", 0.1188, 0.882, 0.0489], ["Si", 0.3718, 0.6258, 0.0371], ["Si", 0.6272, 0.3786, 0.0358], ["Si", 0.8706, 0.1235, 0.0347], ["Si", 0.6256, 0.8691, 0.04], ["Si", 0.871, 0.6209, 0.0395], ["Si", 0.0291, 0.2292, 0.9973], ["Si", 0.2275, 0.0187, 0.0084], ["Si", 0.9914, 0.7693, 0.0066], ["Si", 0.2636, 0.4673, 0.0014], ["Si", 0.473, 0.2619, 0.0021], ["Si", 0.7678, 0.9643, 0.9947], ["Si", 0.5189, 0.7326, 0.9955], ["Si", 0.7312, 0.5258, 0.991], ["O", 0.1734, 0.7647, 0.4655], ["O", 0.348, 0.7476, 0.8786], ["O", 0.2349, 0.1973, 0.4643], ["Hf", 0.4468, 0.5486, 0.6622], ["O", 0.7931, 0.3128, 0.7749], ["O", 0.6378, 0.2649, 0.6181], ["O", 0.8225, 0.5954, 0.6234], ["O", 0.6843, 0.8693, 0.8425], ["Hf", 0.6289, 0.1321, 0.9183], ["O", 0.0949, 0.2053, 0.677], ["O", 0.7741, 0.7589, 0.9164], ["O", 0.2635, 0.6059, 0.6764], ["Hf", 0.462, 0.214, 0.6357], ["O", 0.6032, 0.6254, 0.884], ["La", 0.4094, 0.0446, 0.7426], ["O", 0.0563, 0.5097, 0.4641], ["O", 0.391, 0.9319, 0.6806], ["O", 0.195, 0.4924, 0.9578], ["O", 0.3417, 0.42, 0.533], ["O", 0.7586, 0.2357, 0.938], ["O", 0.5288, 0.2176, 0.8729], ["O", 0.4975, 0.9717, 0.8929], ["O", 0.2152, 0.5575, 0.5794], ["O", 0.0985, 0.4085, 0.6262], ["O", 0.7511, 0.084, 0.7811], ["Hf", 0.1255, 0.6064, 0.7356], ["O", 0.7546, 0.9544, 0.6576], ["Hf", 0.3307, 0.8984, 0.918], ["O", 0.8518, 0.8668, 0.7695], ["O", 0.3004, 0.1891, 0.6069], ["O", 0.7497, 0.5295, 0.7443], ["Hf", 0.3307, 0.7751, 0.8135], ["O", 0.7859, 0.4995, 0.9449], ["O", 0.1413, 0.4284, 0.8608], ["O", 0.1671, 0.7332, 0.7871], ["O", 0.0404, 0.1776, 0.8844], ["O", 0.1255, 0.2751, 0.5495], ["O", 0.6211, 0.6273, 0.9841], ["Hf", 0.3983, 0.3662, 0.7457], ["Hf", 0.2786, 0.7918, 0.6689], ["O", 0.6359, 0.4837, 0.665], ["Hf", 0.9632, 0.3023, 0.6441], ["O", 0.0371, 0.696, 0.5432], ["O", 0.9723, 0.0229, 0.7226], ["Hf", 0.8274, 0.9757, 0.8252], ["O", 0.1404, 0.8715, 0.9025], ["O", 0.3625, 0.3573, 0.9865], ["O", 0.3861, 0.3874, 0.8083], ["La", 0.1948, 0.5851, 0.5083], ["O", 0.7692, 0.1474, 0.8603], ["Hf", 0.2433, 0.3748, 0.5874], ["O", 0.246, 0.1992, 0.8407], ["O", 0.4854, 0.7922, 0.9495], ["Hf", 0.8013, 0.5993, 0.6856], ["O", 0.4401, 0.8429, 0.7725], ["Hf", 0.1157, 0.0238, 0.8643], ["O", 0.6123, 0.4939, 0.5616], ["O", 0.2715, 0.2295, 0.754], ["La", 0.639, 0.7359, 0.7743], ["Hf", 0.955, 0.8162, 0.9189], ["O", 0.5263, 0.5203, 0.4668], ["O", 0.3661, 0.4601, 0.893], ["Hf", 0.1069, 0.1567, 0.5042], ["O", 0.4594, 0.637, 0.8126], ["Hf", 0.6494, 0.2278, 0.8134], ["O", 0.8929, 0.887, 0.4252], ["Hf", 0.6462, 0.1135, 0.5046], ["O", 0.5438, 0.0127, 0.4682], ["Hf", 0.7174, 0.4431, 0.6077], ["O", 0.5444, 0.2457, 0.5218], ["O", 0.7013, 0.9815, 0.9493], ["Hf", 0.7113, 0.3454, 0.721], ["Hf", 0.7844, 0.0175, 0.7221], ["O", 0.8739, 0.4213, 0.8634], ["Hf", 0.1876, 0.3515, 0.8073], ["O", 0.1682, 0.8411, 0.6249], ["O", 0.1065, 0.0117, 0.5389], ["O", 0.8806, 0.3715, 0.4343], ["O", 0.2295, 0.4655, 0.7537], ["O", 0.7284, 0.0566, 0.5566], ["Hf", 0.1037, 0.1633, 0.7361], ["O", 0.6838, 0.7376, 0.6964], ["O", 0.5526, 0.0447, 0.6312], ["La", 0.231, 0.2953, 0.915], ["O", 0.287, 0.9495, 0.8356], ["O", 0.5678, 0.2925, 0.7572], ["Hf", 0.7937, 0.5831, 0.887], ["O", 0.404, 0.4037, 0.6246], ["O", 0.4365, 0.2405, 0.6935], ["O", 0.0243, 0.9878, 0.8107], ["O", 0.0436, 0.2705, 0.7809], ["O", 0.8622, 0.3493, 0.5941], ["O", 0.982, 0.6249, 0.6935], ["La", 0.9747, 0.8367, 0.5002], ["Hf", 0.5777, 0.8808, 0.6677], ["La", 0.0498, 0.632, 0.6131], ["O", 0.0575, 0.7254, 0.9639], ["O", 0.4638, 0.5183, 0.7205], ["O", 0.5103, 0.1869, 0.9605], ["O", 0.1386, 0.1249, 0.9855], ["Hf", 0.3998, 0.0993, 0.8518], ["O", 0.7439, 0.1992, 0.4635], ["Hf", 0.7375, 0.1008, 0.6167], ["O", 0.7542, 0.1803, 0.6954], ["La", 0.1831, 0.6065, 0.8995], ["O", 0.3706, 0.8774, 0.4367], ["O", 0.6079, 0.9509, 0.7235], ["La", 0.1295, 0.0523, 0.6102], ["Hf", 0.4879, 0.4932, 0.8501], ["O", 0.5093, 0.1011, 0.8037], ["O", 0.0026, 0.2957, 0.9528], ["O", 0.1478, 0.7907, 0.7128], ["O", 0.0044, 0.538, 0.7758], ["Hf", 0.6087, 0.804, 0.8974], ["O", 0.2934, 0.926, 0.9763], ["O", 0.9292, 0.9555, 0.88], ["Hf", 0.5123, 0.4216, 0.5184], ["O", 0.0049, 0.0608, 0.4614], ["O", 0.6428, 0.4044, 0.834], ["O", 0.79, 0.7488, 0.4741], ["Hf", 0.8515, 0.4758, 0.7985], ["O", 0.278, 0.0744, 0.9052], ["O", 0.9248, 0.1261, 0.6211], ["Hf", 0.8925, 0.2722, 0.8999], ["O", 0.4647, 0.7281, 0.6485], ["O", 0.1923, 0.0045, 0.7493], ["O", 0.8906, 0.8725, 0.9828], ["O", 0.3722, 0.3732, 0.435], ["O", 0.7782, 0.6235, 0.8244], ["O", 0.9676, 0.6617, 0.8871], ["Hf", 0.0528, 0.8879, 0.7582], ["O", 0.856, 0.4012, 0.6814]]}, "definitions": "The barrier for holes is the channel's valence edge less the insulator's, and that for electrons is the insulator's conduction edge less the channel's. By our own rule, the glass's valence edge passes over one filled level for every 20 anions, which in oxides usually puts it 0.2 to 0.7 eV under the highest, and with nitrogen can put it further. Its conduction edge passes over up to as many empty levels that are spread over fewer than ten atoms.", "run_times": ["r²SCAN and HSE06 on the channel's crystal in our DFT code (8 atoms): 26 s on 16 vCPUs (Intel Xeon).", "melt, quench and vibrations of the glass with PET-MAD, 6 runs (87 atoms): 775 to 842 s each on 4 vCPUs (Intel Xeon).", "r²SCAN relaxation of the glass in our DFT code, 6 runs (87 atoms): 113 to 552 s each on 16 vCPUs (AMD EPYC, Intel Xeon).", "levels of the glass in our DFT code, once with HSE06 and twice with dielectric-dependent PBE0, 6 runs (87 atoms): 281 to 565 s each on 16 vCPUs (AMD EPYC).", "melt and quench of the insulator on the channel with PET-MAD, 10 runs (220 atoms): 549 to 1,159 s each on 16 vCPUs (AMD EPYC).", "r²SCAN relaxation of the stack in our DFT code, 10 runs (220 atoms): 213 to 543 s each on 16 vCPUs (AMD EPYC, Intel Xeon)."]}